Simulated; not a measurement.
{"formula": "CoSbS", "space_group": "P2_13", "property": "piezoelectric response", "method": {"name": "r²SCAN, from the Berry phases and stresses of strained cells, the Born charges and the vibrations at Γ, at 0 K", "program": "dft", "known_error": "In our tests of r²SCAN on three crystals like wurtzite, d₃₃ was 2 to 20% from the measured one, and a soft crystal's coefficients, or those whose electrons' and atoms' parts largely cancel, can be much further off."}, "notes": ["The coefficients are the independent ones of one domain, in Voigt's notation, with x along a and y in the plane of a and b. e is for a held strain, and d for a free crystal. Both change sign in the inverted crystal.", "The values leave out spin–orbit coupling.", "The remaining notes are on the crystal's structure and ground state.", "A real form can lie above another if it is made at high pressure or temperature. DFT can also misrank two forms, as r²SCAN puts rutile above anatase, and hcp Co above bcc."], "caution": "The crystal's structure or ground state is in some doubt; see the notes after the results.", "values": {"largest_longitudinal_e_C_per_m2": 0.11, "largest_longitudinal_d_pC_per_N": 0.7, "largest_shear_d_pC_per_N": 1.2, "size_of_hydrostatic_d_pC_per_N": 0.0, "largest_longitudinal_g_mV_m_per_N": 2.9, "largest_thickness_coupling_k2_percent": 0.0, "largest_shear_thickness_coupling_k2_percent": 0.0, "largest_clamped_film_e31f_C_per_m2": 0.11, "largest_harvesting_figure_GPa": 0.05, "e_C_per_m2": {"e14": -0.1}, "d_pC_per_N": {"d14": -1.2}, "elastic_constants_GPa": {"C11": 269, "C12": 44.3, "C44": 81.7}}, "structure": {"cell": {"a": 5.832}, "sites": [["Co", "4a", 0.017, 0.017, 0.017], ["Sb", "4a", 0.3734, 0.3734, 0.3734], ["S", "4a", 0.6216, 0.6216, 0.6216]], "relaxed_in": "r²SCAN", "starting_structure": "a calculated one from the Materials Project"}, "ground_state": {"method": "r²SCAN", "program": "dft", "energy_above_hull_meV_per_atom": 21, "magnetic_order": "none"}, "notes_on_the_results": {"notes": ["The longitudinal e is largest in size along [111], at −0.11 C/m². Of that, +0.01 comes from the electrons with the atoms held, and −0.12 from the atoms' shifts, to which the vibration at 219 cm⁻¹ (38% Co, 34% Sb and 28% S, by kinetic energy) gives −0.13.", "A plate's most nearly longitudinal thickness vibration has a coupling k² of under 0.1%, however the plate is cut. A shear thickness vibration's k² is under 0.1% in any cut.", "In a film that its substrate holds in the plane, the transverse coefficient e₃₁,f, which is the charge on its faces for a stretch in the plane, is up to 0.11 C/m² in size, with the film's normal along (x, y, z) = (0.36, 0.36, 0.86). With that normal, e₃₁,f is +0.11 C/m² for a stretch along (x, y, z) = (0.71, −0.71, 0.00), against 0.00 for one across that. Of the +0.11, −0.01 comes from the electrons with the atoms held, and +0.12 from the atoms' shifts, to which the vibration at 219 cm⁻¹ (38% Co, 34% Sb and 28% S, by kinetic energy) gives +0.13. The harvesting figure e₃₁,f²/ε is under 0.1 GPa.", "In size, the largest longitudinal d is 0.7 pC/N, along [111]. The largest voltage coefficient g of a plate with electrodes on its faces, which is d over the free crystal's permittivity, both along its normal, is 2.9 mV m/N, along [111]. The largest shear coefficient of any cut is 1.2 pC/N in size, with the field along [001], and the shear in the plane normal to the field. The crystal isn't polar, so an equal pressure on all sides gives no polarisation.", "The remaining notes are on the crystal's structure and ground state.", "The crystal lies 21 meV per atom above another structure of this formula, a measured one (COD 9004094) in space group Pbca.", "Without spin–orbit coupling, a narrow gap in r²SCAN of a compound of Sb, Te, Hg or Tl can be too wide as well as too narrow."]}, "run_times": {"this_property": ["r²SCAN DFPT Γ-point phonons, permittivity and Born charges with their ground state (12 atoms, 108 k-points, further k-points of its own for the field's response): 40 s on 16 vCPUs (AMD EPYC).", "r²SCAN single point with Berry-phase polarisation (12 atoms, 8×8×8 k-mesh): 35 s on 4 vCPUs (Intel Xeon).", "r²SCAN single point with Berry-phase polarisation, 2 runs (12 atoms, 8×8×8 k-mesh): 24 to 25 s each on 16 vCPUs (AMD EPYC).", "Together these used 26 vCPU-minutes."]}}